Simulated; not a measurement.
{"film": "amorphous Ga–Zn oxide (Ga:Zn = 5:1)", "defect": "one or two trapped holes", "series": "Trapped holes in amorphous Ga–Zn oxide (Ga:Zn = 5:1), from site to site", "method": "Plane-wave PAW DFT in our DFT code, at the one k-point (¼, ¼, ¼) and at the film's own fixed lattice. r²SCAN found the structures, with the middle of a smooth cutoff at 330 eV in the searches and then at 540 eV. HSE06, DD-PBE0 and HISS are single points at those structures, at 510 eV. DD-PBE0 has 1/ε∞ = 0.309 of exact exchange, by the film's calculated ε∞, and HISS is a double range-separated hybrid. An even number of electrons was relaxed without spin, and then tested for a lower magnetic state in r²SCAN, but not in the hybrids. \"HSE06, relaxed\" is no single point, but has each structure converged again in HSE06. At each charge DFT relaxed starting structures about the site. Where a first round of those gave a form of the wanted sort, with an even number of electrons, a learned potential proposed more. The lowest form of that sort was taken, which needn't be the lowest in the cell. Where hops were searched, it then settled, step by step, into any lower minimum that it reaches with its charge kept, either over less than 0.2 eV or, if that minimum is no hop away, by a way no higher than its lowest hop. The film wasn't annealed about it. No atom comes or goes, and charge 0 is the perfect film. At +2 two O are bonded, as a peroxide. The first starts lay within about 3.5 Å of the chosen O, and were followed wherever they relaxed to. At +1 one hole is trapped, within 4.2 Å of the chosen O, and may lie on other atoms. A single hole counts as trapped if two atoms have at least 0.45 of its spin in r²SCAN, by Hirshfeld's moments. r²SCAN tends to spread a hole, and to distort the film too little about it. It may find none where a hybrid would, and the hybrids' single points may bind one too weakly. That, or a missed form, would make the correlation energy U too low. So a hole was also relaxed in HSE06 directly, with the metals pushed back from one O near the defect, and the spin set there. It began from r²SCAN's lowest minimum, or from the form with no hole, and r²SCAN's starts may include its result. In \"HSE06, relaxed\", levels and comparisons between sites take the lower of the two forms, unless that hole went over 4.2 Å away. Where it's over 0.1 eV the lower, those comparisons leave out the other methods' values that involve this charge, as a film's means always do. They leave out those values in every method where HSE06's hole didn't stay at the defect, and r²SCAN's lies over 0.2 eV above one that spread or went elsewhere. A formation energy has the Fermi level at the same method's conduction edge and has Kumagai and Oba's correction for a charge's images. A level (q/q′) is the Fermi level at which those charges' lowest forms tie. Unless they say otherwise, levels are counted from the same method's conduction edge in the perfect cell, with its atoms at rest, so a positive one is in the band. The valence edge is that cell's highest filled level, and a level under it means that the holes would rather be in the band. Two charges' forms may lie at different places, and what is calculated from both then includes the energy of that move. The edges are from a 2×2×2 mesh through Γ. Electrons that spread over more than a quarter of the atoms are the band's, and give no value. Atoms' charges and spins, lengths and harmonic wavenumbers are r²SCAN's, the last with all but the defect's own atoms held. A free energy adds the ideal gases, those atoms' modes and an O₂'s spin states, less the chosen O's three modes for each O of the film that those atoms include or replace, and no other change in the film's vibrations or edges. To see whether the glass itself had relaxed, each of r²SCAN's forms was undone and relaxed, which can miss a gain. A form one hop away wasn't, and may include one. It's the end of a hop that was recorded, and others may end lower. In, Ga and Zn count as bonded to O, F or N within 2.65, 2.35 and 2.5 Å, and to Cl within 0.35 more. Two anions are bonded within 2.1 Å, or 2.3 with Cl. A metal's count of O leaves out an added O₂. Its bond to O is broken or made if it passes that length by 0.15 Å on both sides. Coordinates are in Å from the middle of the defect's anions, or from the O that has most of a lone hole, as are a form's distances to the chosen site and to other forms. The film's change leaves out any atom that is added or taken out, with its bonds.", "film's_making": "The film is modelled by 8 cubic, periodic and stoichiometric cells of 174 atoms, with no surface and no hydrogen of their own. A learned potential cooled each from a melt, at 10 K/ps from 1,900 to 700 K, at no pressure. r²SCAN relaxed the cells to zero pressure, though a cube keeps a shear stress of about 1 GPa, and aged them: it put a vacancy (neutral, and +2) or a proton at each O, or a hydride beside each metal atom, relaxed, undid that and relaxed again, and kept any form that was over 0.04 eV lower with no O–O or metal–metal bond. A wider search can still find lower ones. A sputtered or ALD film isn't made so, and its structure may differ.", "known_errors": "At 30 sites of ten such defects in three compositions, r²SCAN's search was repeated with up to twice the starts and other random shakes. Of their 55 forms, 51 kept their energy within 0.05 eV. The other four differed by 0.3 to 0.5 eV (20 to 35% of r²SCAN's mean gap), two each way, so a search can miss a lower form. In cells four times as large, relaxed again in r²SCAN at the lower cutoff and with no new search, 55 formation energies moved by 0.13 eV, and 39 levels by 0.12 (root mean squares; both about 9% of that gap). Those of charged added O, of two holes and of two trapped electrons moved by up to 0.5. One lone hole spread further there. At the same structures, 16 r²SCAN levels differed in VASP by 0.04 eV, and 47 formation energies by 0.08 (root mean squares; 3 and 6% of that gap). From each method's conduction edge, 27 two-electron levels of added O, and of N, F or Cl in an O's place, lay on average 0.60 eV higher in r²SCAN than in the RPA with G₀W₀'s edge, and 0.42 higher in HSE06 (20 and 14% of G₀W₀'s gap). DD-PBE0's and HISS's differed from the RPA's by 2 and 4% of it (root mean squares).", "lab_check": "No energy or level of this defect in an amorphous film was compared with a measurement, so those and their trends with composition are unchecked. We found no sound measured energy of a peroxide of In, Ga or Zn. In crystals, the enthalpies of making Li₂O₂, SrO₂ and BaO₂ from their metals' oxides and O₂ were compared with measured ones, at 298 K and with r²SCAN's harmonic modes. HSE06's were too high by 0.29 eV for each added O (a root mean square; 49% of their size), which misses our bar of 0.2 eV, DD-PBE0's by 49%, HISS's by 41% and r²SCAN's by 27%. HSE06's changes between metals were off by 17% of the measured changes, within our bar of 50%. In crystalline β-Ga₂O₃ a spin resonance is put down to a hole that traps itself on one O, though that is disputed. r²SCAN's search found none there, which is a miss. HSE06's direct relaxation was added after that, and so doesn't count, but traps one, with its level 0.14 eV (3% of the gap) over the valence edge. HSE06's gap of amorphous InGaZnO₄ is 21% under measured ones, and DD-PBE0's and HISS's are 8 to 9% over.", "cell": {"atoms": "Ga60 Zn12 O102", "side_Å": 12.78, "film's_density_g/cm³": 5.2}, "site": "cell 6, site 168, an O that was chosen for having the largest share of its cell's highest filled level in r²SCAN", "that_O_in_the_perfect_film": {"its_metals_(and_how_many_O_each_has)": "Ga at 1.81 Å (4 O), Zn at 1.88 Å (3 O), Zn at 1.96 Å (4 O)", "Bader_charge_e": -1.3, "electron's_potential_energy_over_the_mean_at_O_eV": 0.92, "atoms_within_3.5_Å_of_it_xyz": "O 0.00 0.00 0.00; Ga -1.58 0.87 -0.07; Zn 1.30 1.12 0.79; Zn -0.12 -1.40 -1.36; O 2.54 0.11 -1.28; O -0.86 -1.98 1.90; O -1.21 2.54 -0.70; O 0.06 -0.27 -2.89; O -2.27 0.91 1.65; O -2.78 -0.06 -1.07; O 1.40 -2.58 -0.62; Ga 1.58 0.72 -2.70; Ga 0.11 -3.14 0.72; O -1.34 -2.87 -0.72; O 1.43 2.93 0.28; O 1.15 1.32 2.77; O 3.07 -0.90 1.15; Ga -2.45 -0.77 2.38"}, "cell's_gap_eV": {"r²SCAN": 2.15, "HSE06": 3.37, "DD-PBE0": 4.68, "HISS": 4.33, "HSE06, relaxed": 3.42}, "calculated_static_permittivity_in_the_correction": 11.0, "charges": [{"charge": "+2", "starting_structures": "52, of which 4 shared their charge with a band, or had no bond to hold it", "it_is": "a peroxide ion", "bonds": ["O–O at 1.528 Å"], "its_anions": [{"atom": "O", "its_metals_(and_how_many_O_each_has)": "Ga at 1.99 Å (5 O), Zn at 2.02 Å (4 O)", "Bader_charge_e": -0.7}, {"atom": "O", "its_metals_(and_how_many_O_each_has)": "Ga at 1.89 Å (4 O), Zn at 1.94 Å (4 O)", "Bader_charge_e": -0.74}], "from_the_chosen_site_Å": 1.55, "film's_change": {"furthest_move": "O by 1.00 Å", "move_over_0.5_Å": "2 O and 1 Zn", "bonds_broken": "1 Ga–O and 1 Zn–O", "bonds_made": "1 Zn–O"}, "atoms_within_3.5_Å_xyz": "O 0.33 0.69 0.08; O -0.33 -0.69 -0.08; Zn 1.20 -0.82 1.11; Ga -2.20 -0.45 -0.04; Ga -0.35 1.88 -1.35; O -2.04 1.07 -1.00; O 2.05 -1.41 -1.23; Ga 1.03 -0.73 -2.58; O 0.66 1.05 -2.65; O 0.72 -0.16 2.89; O -0.53 -1.67 -2.76; O -2.76 -0.49 1.70; O 0.74 3.34 -0.74", "its_own_atoms'_wavenumbers_cm⁻¹": [827, 594, 491, 278, 249, 171], "formation_energy_eV": {"r²SCAN": 4.97, "HSE06": 5.5, "DD-PBE0": 6.65, "HISS": 6.56, "HSE06, relaxed": 5.53}, "of_which_the_images'_correction_in_r²SCAN_eV": 0.55}, {"charge": "+1", "starting_structures": "11, of which 5 shared their charge with a band, or had no bond to hold it and 1 spread the hole over many atoms", "atoms_with_at_least_0.1_of_the_hole's_spin": [{"atom": "O", "its_metals_(and_how_many_O_each_has)": "Zn at 2.03 Å (5 O), Ga at 2.07 Å (5 O), Ga at 2.24 Å (6 O)", "Bader_charge_e": -0.8, "spin": 0.8}], "from_the_chosen_site_Å": 3.16, "film's_change": {"furthest_move": "Zn by 0.40 Å", "bonds_made": "1 Zn–O"}, "atoms_within_3.5_Å_xyz": "O 0.00 0.00 0.00; Zn -0.04 -1.96 0.52; Ga -1.18 0.67 -1.56; Ga 0.67 2.07 0.54; O -0.32 2.28 -1.10; O -2.65 -0.13 -0.72; O 2.25 1.38 -0.81; O -0.35 -1.41 2.47; O 1.94 1.21 1.74; O -0.30 -0.25 -2.88; O 0.99 -2.61 -1.49; O -1.54 -2.77 -0.27; O 2.93 -1.26 0.29; O -0.76 2.59 1.74; Ga 3.17 0.57 0.54", "formation_energy_eV": {"r²SCAN": 2.23, "HSE06": 2.63, "DD-PBE0": 3.16, "HISS": 3.07, "HSE06, relaxed": 2.64}, "of_which_the_images'_correction_in_r²SCAN_eV": 0.14, "the_hole_as_it_relaxed_in_HSE06_directly,_with_that_method's_lengths_and_spins": {"atoms_with_at_least_0.1_of_the_hole's_spin": [{"atom": "O", "its_metals_(and_how_many_O_each_has)": "Zn at 2.06 Å (5 O), Ga at 2.10 Å (5 O), Ga at 2.27 Å (6 O)", "spin": 0.88}], "from_the_chosen_site_Å": 3.15, "from_the_other_charges'_forms_Å": {"+2": 1.6}, "film's_change": {"furthest_move": "Zn by 0.41 Å", "bonds_made": "1 Zn–O"}, "formation_energy_eV": {"HSE06, relaxed": 2.64}}}], "between_the_charges'_forms_in_r²SCAN_Å": {"+2 and +1": 1.7}, "levels_from_the_conduction_edge_eV": {"(+2/0)": {"r²SCAN": -2.48, "HSE06": -2.75, "DD-PBE0": -3.32, "HISS": -3.28, "HSE06, relaxed": -2.76}, "(+2/+1)": {"r²SCAN": -2.73, "HSE06": -2.87, "DD-PBE0": -3.48, "HISS": -3.48, "HSE06, relaxed": -2.89}, "(+1/0)": {"r²SCAN": -2.23, "HSE06": -2.63, "DD-PBE0": -3.16, "HISS": -3.07, "HSE06, relaxed": -2.64}}, "those_levels_over_the_valence_edge_eV": {"(+2/0)": {"r²SCAN": -0.33, "HSE06": 0.63, "DD-PBE0": 1.36, "HISS": 1.05, "HSE06, relaxed": 0.65}, "(+2/+1)": {"r²SCAN": -0.58, "HSE06": 0.51, "DD-PBE0": 1.2, "HISS": 0.84, "HSE06, relaxed": 0.53}, "(+1/0)": {"r²SCAN": -0.08, "HSE06": 0.74, "DD-PBE0": 1.52, "HISS": 1.25, "HSE06, relaxed": 0.77}}, "correlation_energy_U,_the_second_electron's_level_less_the_first's_eV": {"r²SCAN": 0.5, "HSE06": 0.24, "DD-PBE0": 0.32, "HISS": 0.41, "HSE06, relaxed": 0.25}, "notes": ["In r²SCAN the level (+2/0) is under the valence edge, so that charge's holes would rather be in the band.", "In r²SCAN the level (+2/+1) is under the valence edge, so that charge's holes would rather be in the band.", "In r²SCAN the level (+1/0) is under the valence edge, so that charge's holes would rather be in the band."], "note_on_the_runs": "A run of rough relaxations has up to four, with the time of all and the steps of the longest.", "run_times": ["rough r²SCAN relaxations of a search, in our DFT code, 28 runs (174 atoms): 99 to 1,948 s each on 4 vCPUs (AMD EPYC, Intel Xeon).", "relaxations with a learned potential, and not DFT (174 atoms): 6 s on one shared H100.", "r²SCAN relaxation and single point, in our DFT code, 3 runs (174 atoms): 196 to 545 s each on 8 vCPUs (AMD EPYC, Intel Xeon).", "single points in HSE06, DD-PBE0, HISS, with the search for lower states, in our DFT code, 3 runs (174 atoms): 41 to 128 s each on one H100.", "HSE06 relaxation and single point, in our DFT code, 4 runs (174 atoms): 21 to 64 s each on one H100.", "r²SCAN force constants by finite differences, in our DFT code, 2 runs (174 atoms): 378 to 385 s each on 8 vCPUs (AMD EPYC, Intel Xeon).", "single points in r²SCAN, HSE06, DD-PBE0, HISS, with the search for lower states, in our DFT code (174 atoms): 133 s on one H100.", "single points in HSE06, with the search for lower states, in our DFT code (174 atoms): 40 s on one H100."]}